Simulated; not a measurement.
{"formula": "Rh3Pd2Pt4", "space_group": "C2/m", "property": "magnetic ordering temperature, exchange couplings and magnons", "method": {"name": "r²SCAN linear response, with a classical Monte Carlo", "program": "The DFT code and UppASD 6.0.2"}, "notes": ["The spins are turned slightly, with all the electrons free to relax, and the energy is mapped on E = −Σ J e·e over pairs of unit vectors, so a positive J favours parallel spins.", "The Curie–Weiss temperature is much rougher than an ordering temperature, and can have the wrong sign where couplings compete.", "A coupling's neighbours are the number of such pairs that an atom of its first site has, on average.", "An element's sites are numbered as they come in the structure.", "The values leave out spin–orbit coupling.", "The remaining notes are on the crystal's structure and ground state.", "The magnetic orders were compared without spin–orbit coupling, which is strong on Rh, and can change which is lowest.", "r²SCAN can give a metal moments that are too large, or that the real one lacks, and can choose the wrong order."], "caution": "Some of these results are doubtful; see the notes after them.", "structure": {"cell": {"a": 11.71, "b": 3.896, "c": 6.153, "beta": 108.4}, "sites": [["Rh", "2a", 0, 0, 0], ["Rh", "4i", 0.1095, 0, 0.6651], ["Pd", "4i", 0.3349, 0, 0.9988], ["Pt", "4i", 0.2231, 0, 0.3328], ["Pt", "4i", 0.4466, 0, 0.6664]], "relaxed_in": "r²SCAN", "starting_structure": "a calculated one from the Alexandria database"}, "values": {"curie_temperature_K": 478, "mean_field_temperature_K": 675, "curie_weiss_temperature_K": 579, "model_keeps_the_order": true, "magnon_bandwidth_meV": 988, "mean_spins_with_what_they_induce_μB": {"Rh1": 1.07, "Rh2": 1.01, "Pd": 0.43, "Pt1": 0.41, "Pt2": 0.42}, "chief_couplings": [{"pair": "Pt2–Pt2", "distance_Å": 2.72, "neighbours": 1, "J_meV": 14.8}, {"pair": "Rh2–Rh2", "distance_Å": 2.72, "neighbours": 1, "J_meV": 27.3}, {"pair": "Rh2–Pt2", "distance_Å": 2.73, "neighbours": 2, "J_meV": 15.4}, {"pair": "Rh2–Pt2", "distance_Å": 2.75, "neighbours": 2, "J_meV": 15.3}, {"pair": "Pd–Pt2", "distance_Å": 2.73, "neighbours": 1, "J_meV": 10.1}, {"pair": "Rh1–Pd", "distance_Å": 2.74, "neighbours": 4, "J_meV": 21.5}, {"pair": "Rh1–Pt2", "distance_Å": 2.76, "neighbours": 4, "J_meV": 15.2}, {"pair": "Rh2–Pt1", "distance_Å": 2.76, "neighbours": 3, "J_meV": 14.4}, {"pair": "Rh2–Pd", "distance_Å": 2.77, "neighbours": 2, "J_meV": 16.5}, {"pair": "Rh1–Rh2", "distance_Å": 2.75, "neighbours": 2, "J_meV": 24.6}]}, "ground_state": {"method": "r²SCAN", "program": "dft", "energy_above_hull_meV_per_atom": 31, "magnetic_order": "ferromagnetic"}, "notes_on_the_results": {"notes": ["In this calculation it is a metal.", "All of one atom's couplings add up to: Rh1 +213, Rh2 +202, Pd +171, Pt1 +142, Pt2 +148 meV. The model fades them out between 12 and 24 Å, and each sum is of the faded ones, though the chief couplings are given whole. Couplings that aren't listed change these sums markedly.", "In the model this order is stable against every small turn, so no spiral, canting or other order lies lower.", "In one direction its order has next to no stiffness, since its layers or chains are hardly coupled or since couplings cancel, and a lone layer or chain of such spins never quite orders. So the Monte Carlo's figure is only an estimate: the temperature at which the order spreads across the finite sample that was simulated, or across one of its layers. Whether and where the real crystal orders would depend on its anisotropy and on quantum fluctuations, which are left out. Couplings that oppose this order cancel 36% of those that favour it. The Monte Carlo's figure is sensitive to errors in that share.", "The magnons are from linear spin-wave theory without anisotropy, and the stiffness D of ħω = Dq² is 155 meV Å², the geometric mean of three principal values that run from 66 to 240. That is an exchange stiffness A of 2.6 pJ/m. But the long waves depend too much on distant couplings for that to be given as a value. The higher magnons would be broadened by the electrons' spin flips. The model holds these small moments at a fixed size, so its magnons may be far off.", "The response is on a k-mesh of 720 points, with a smearing of 0.1 eV.", "Moments this small change their size as they turn, which the model leaves out, so the temperatures may be wrong by a factor of two or more.", "A metal's distant couplings converge slowly. In our test on 142 metals of up to 16 atoms, by the force theorem, a k-mesh 1.5 times as fine, with the couplings faded out by 36 Å, changed the mean-field temperature by a median 1%. It changed those stiffnesses and magnon speeds that we would give as values by a median 3%, and one in ten by over 14%, and it reversed the order's stability against small turns in 9 of the metals."]}, "run_times": {"this_property": ["r²SCAN single point (9 atoms, 120 k-points, spin-polarised, light settings): 18 s on 4 vCPUs (Intel Xeon).", "r²SCAN single point with exchange couplings (9 atoms, 720 k-points, spin-polarised): 19 min on 16 vCPUs (Intel Xeon).", "UppASD, classical Heisenberg Monte Carlo temperature scan with the model's ground state and spin waves (9 spins and 17,702 couplings per cell, supercells of some thousands of spins): 17 min on 4 vCPUs (AMD EPYC).", "Together these used 6.1 vCPU-hours."]}}